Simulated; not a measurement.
{"formula": "Ag2MgGeS4", "space_group": "Pmn2_1", "property": "electronic permittivity and Born charges", "method": {"name": "HSE06 perturbation theory, with the ions held, on the structure from r²SCAN", "program": "dft", "known_error": "In our tests of HSE06 on 19 crystals without moments, the electronic permittivity was typically 2% from the measured one, and at worst 35% too low."}, "notes": ["Those differ slightly, which adds to the error of any difference between the runs, and can by itself fail a check.", "The indices and the reflectance, at normal incidence, hold well below the gap and above the vibrations, and the polarisability is by Clausius and Mossotti's relation. A single permittivity is a mean over directions, and the single index and the reflectance follow from the mean electronic permittivity. The principal indices are listed lowest first, and the birefringence is their spread.", "Tensors have x along a and y in the plane of a and b, and a Born tensor is that of the atom at its site's listed position, with a row for each direction of the field. An element's sites are numbered in the structure's order.", "The structure's stability wasn't tested in HSE06.", "The remaining notes are on the crystal's structure and ground state.", "r²SCAN puts Cu's and Ag's filled d levels too high, so such a compound's gap is typically 0.6 to 1.1 eV too narrow, and can close."], "caution": "Some of these results are doubtful; see the notes after them.", "values": {"electronic_permittivity": 5.2, "refractive_index": 2.28, "principal_refractive_indices": [2.22, 2.305, 2.316], "birefringence": 0.096, "reflectance_below_the_gap": 0.152, "electronic_polarisability_Å3_per_formula_unit": 24.9, "electronic_permittivity_tensor": [[4.93, 0, 0], [0, 5.31, 0], [0, 0, 5.36]], "born_charges_e": [{"site": "Ag", "mean": 1.03, "tensor": [[0.92, 0, 0.03], [-0.08, 1.12, -0.06], [-0.05, 0.01, 1.06]]}, {"site": "Mg", "mean": 2.07, "tensor": [[2.27, 0, 0], [0, 1.78, 0.16], [0, -0.27, 2.16]]}, {"site": "Ge", "mean": 2.83, "tensor": [[2.75, 0, 0], [0, 2.75, 0.14], [0, -0.29, 2.99]]}, {"site": "S1", "mean": -1.79, "tensor": [[-1.2, 0, 0], [0, -2.25, -0.6], [0, -0.33, -1.92]]}, {"site": "S2", "mean": -1.75, "tensor": [[-1.25, 0, 0], [0, -1.43, 0.15], [0, 0.42, -2.57]]}, {"site": "S3", "mean": -1.72, "tensor": [[-2.2, -0.25, 0.15], [-0.25, -1.55, 0.18], [0.28, 0.17, -1.39]]}]}, "structure": {"cell": {"a": 7.688, "b": 7.071, "c": 6.581}, "sites": [["Ag", "4b", 0.2413, 0.174, 0], ["Mg", "2a", 0, 0.3541, 0.4787], ["Ge", "2a", 0, 0.6713, 0.9849], ["S", "2a", 0, 0.3826, 0.8527], ["S", "2a", 0, 0.6659, 0.3224], ["S", "4b", 0.2366, 0.8291, 0.8824]], "relaxed_in": "r²SCAN", "starting_structure": "a calculated one from the Alexandria database"}, "ground_state": {"method": "r²SCAN", "program": "dft", "energy_above_hull_meV_per_atom": 8, "magnetic_order": "none"}, "notes_on_the_results": {"notes": ["The field's k-mesh was a little too coarse. So HSE06's response is corrected by two thirds of the change that r²SCAN shows from that mesh to a converged one, since HSE06's electronic permittivity changed by about that share in our tests. Uncorrected, the mean electronic permittivity is 5.15."]}, "run_times": {"this_property": ["HSE06 single point (16 atoms, 3×3×3 k-mesh): 24 s on 16 vCPUs (AMD EPYC).", "HSE06 DFPT permittivity and Born charges with their ground state (16 atoms, 3×3×3 k-mesh): 15 min on 32 vCPUs (AMD EPYC).", "r²SCAN DFPT permittivity and Born charges with their ground state (16 atoms, 3×3×3 k-mesh): 77 s on 16 vCPUs (AMD EPYC).", "r²SCAN DFPT permittivity and Born charges with their ground state (16 atoms, 48 k-points, further k-points of its own for the field's response): 79 s on 16 vCPUs (AMD EPYC).", "Together these used 8.6 vCPU-hours."]}}